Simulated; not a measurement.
{"fragment": "CH3N(CH3)CH2CN(CH3)CH3", "formula": "C6H14N2", "face": "Co(0001)", "about": "Part of a network of reactions for the thermal atomic layer deposition of Co on itself. The slab was cut from the crystal at rev-vdW-DF2's lattice (a = 2.478, c = 4.003 Å), and is 6.0 Å thick, with its lowest 50% of atoms held. It's a magnet in rev-vdW-DF2, with up to 1.7 μB on an atom, and the learned potentials that proposed its structures take no spin. In rev-vdW-DF2's tests of this slab with Cl, CO and an adatom, a finer k-mesh than the energies' moved an energy of adsorption by up to 0.02 eV (1.2%), a wider cell (where the site was the same) by 0.01 eV (0.7%), and more held layers by 0.02 eV (0.9%), where the percentages are of those energies' mean size. r²SCAN+rVV10 makes the clean slab a stronger magnet than rev-vdW-DF2 does (1.80 μB an atom against 1.67), and can stand apart on it: counted from CH₄ and H₂, it puts a C atom 0.67 eV higher, against at most 0.13 on the pure metals without spin.", "method": "Plane-wave PAW DFT. rev-vdW-DF2 made the structures and vibrations, from starts that learned potentials proposed, and r²SCAN+rVV10, optB88-vdW and RPBE are single points on those structures. optB88-vdW is close kin to rev-vdW-DF2, so their agreement shows little, and RPBE has no dispersion, so it binds large fragments too weakly. A star marks what is adsorbed. Each fragment is alone in its cell on a clean face, where a film that grows is crowded and rough. Energies are electronic, with no zero-point energy unless they say so. The slab is Co64, with its lowest 32 atoms held, in a cell of 0.85 nm² by 22.5 Å, with a dipole correction. Its k-mesh is 2×2 shifted for structures and 3×3 shifted for energies, which are extrapolated from a Gaussian smearing of 0.2 eV. Each energy had a search for lower electronic states. rev-vdW-DF2's also tested for a magnet, and the other methods have spin only where it found one. Free molecules and solids were relaxed in rev-vdW-DF2 too, in cells and meshes of their own, and each method has one cutoff for them and the slab. Atoms count as bonded within 1.22 times the sum of their covalent radii plus 0.1 Å, and hollows of different stacking aren't told apart. Wavenumbers are with the slab held still, so by the reduced mass the stretch of a bond to one of its atoms is too low, by up to about half where that atom is much the lighter.", "search": "The learned potential PET-MAD relaxed 112 starts, which were made by docking it at random sites. It then tried 96 changes to the lowest. Another learned potential relaxed 144 more starts. DFT relaxed 2 of the proposed structures.", "known_errors": ["Against 9 binding energies of H, O and small molecules on Ru, Rh and Ir, derived from measurements, the mean absolute error was 0.33 eV (29% of the mean size) in rev-vdW-DF2, 0.49 (43%) in r²SCAN+rVV10, 0.33 (29%) in optB88-vdW and 0.29 (25%) in RPBE. In rev-vdW-DF2, all of them were too strong. RPBE's error is mostly that of NH₃ and two alkanes, which it binds too weakly or not at all. In rev-vdW-DF2, 7 differences between them of over 0.2 eV (0.61 on average) were 25% off, and 100% had the right sign. So rev-vdW-DF2 missed our pass mark (0.2 eV and 25%, with differences under 50% off and 85% right in sign). Trends between faces are barely tested. No measured case had a halogen, a precursor or a large ligand, or was on Mo or a compound.", "A random 75 early fragments were searched again, about three times as hard and from another seed. In rev-vdW-DF2 that found a state over 0.1 eV lower (3% of a mean formation energy) in 6 of them, by at most 0.8 eV. The larger ones among them had had about 50 to 65 starts on PET-MAD, where later ones have 112."], "first_starts_that_became_something_else_on_PET-MAD": {"CH3N(CH3)CHCN(CH3)CH3* + H*": 3}, "formation_energy_eV": {"reaction": "6 CH4(g) + 2 NH3(g) → CH3N(CH3)CH2CN(CH3)CH3* + 8 H2(g)", "rev-vdW-DF2": 4.96, "r²SCAN+rVV10": 5.74, "optB88-vdW": 4.88, "RPBE": 8.44, "range": "3.56 eV, 59% of their mean size (0.86 eV without RPBE)", "signs": "agree"}, "in_rev-vdW-DF2": {"bonded": "N to 1 Co (×2); C to 2 Co", "bonds_to_the_slab_Å": {"N5–Co(s)": [2.06], "C10–Co(s)": [1.95, 1.97], "N14–Co(s)": [2.19]}, "own_bonds_Å": {"C1–N5": 1.48, "N5–C6": 1.48, "N5–C10": 1.49, "C10–C11": 1.53, "C11–N14": 1.48, "N14–C15": 1.48, "N14–C19": 1.48}, "bader_charge_e": -0.39, "bader_charges_e": {"C1": 0.29, "N5": -0.95, "C6": 0.28, "C10": -0.09, "C11": 0.3, "N14": -0.93, "C15": 0.29, "C19": 0.28}, "work_function_eV": {"clean": 5.21, "with_it": 3.43}, "d_band_centre_of_the_bonded_atoms_when_clean_eV": -1.39, "moment_of_the_cell_μB": {"clean": 106.89, "with_it": 105.13}, "largest_move_of_a_slab_atom_Å": 0.16, "wavenumbers_cm-1": "69 91 98 118 165 185 193 209 244 262 266 290 299 307 361 419 446 463 500 519 574 788 839 898 935 973 986 996 1014 1067 1076 1111 1124 1137 1150 1193 1219 1253 1309 1363 1371 1388 1394 1405 1408 1418 1419 1426 1430 1436 1439 1442 2815 2860 2869 2871 2881 2922 2938 2949 2950 2968 2995 2996 2996 3005", "poses_and_their_eV_above_it_on_the_structures_mesh": [["N to 1 Co (×2); C to 2 Co", 0.0], ["N to 1 Co (×2); C to 2 Co", 0.32]], "structure_Å": "C1 0.00 0.00 2.86; H2 0.92 0.58 3.01; H3 -0.44 -0.26 3.84; H4 -0.73 0.61 2.30; N5 0.33 -1.22 2.09; C6 1.26 -2.04 2.90; H7 2.21 -1.50 2.99; H8 1.44 -3.00 2.38; H9 0.85 -2.23 3.91; C10 -0.86 -1.95 1.57; C11 -1.55 -2.78 2.65; H12 -1.02 -3.74 2.78; H13 -1.51 -2.25 3.64; N14 -2.96 -3.09 2.33; C15 -3.36 -4.34 3.00; H16 -3.25 -4.25 4.10; H17 -2.74 -5.17 2.64; H18 -4.41 -4.56 2.76; C19 -3.82 -2.00 2.85; H20 -4.87 -2.19 2.57; H21 -3.51 -1.04 2.42; H22 -3.74 -1.95 3.96; Co(s) 0.77 -1.01 0.09; Co(s) -0.49 -3.14 0.04; Co(s) -1.73 -1.05 0.08; Co(s) -3.04 -3.20 0.15"}, "run_times": ["a search for a fragment's poses with the learned potential PET-MAD (86 atoms): 621 s on 16 vCPUs (AMD EPYC).", "relaxations with a learned potential, and not DFT (86 atoms): 26 s on one shared H100.", "rev-vdW-DF2 relaxation of a slab, 3 runs (64 to 86 atoms): 82 to 606 s each on 16 vCPUs (Intel Xeon).", "rev-vdW-DF2 single point on a slab, with a search for lower electronic states, 3 runs (64 to 86 atoms): 138 to 294 s each on 16 vCPUs (Intel Xeon).", "r²SCAN+rVV10 single point on a slab, with a search for lower electronic states, 2 runs (64 to 86 atoms): 241 to 774 s each on 16 vCPUs (AMD EPYC, Intel Xeon).", "optB88-vdW single point on a slab, with a search for lower electronic states, 2 runs (64 to 86 atoms): 209 to 277 s each on 16 vCPUs (AMD EPYC, Intel Xeon).", "RPBE single point on a slab, with a search for lower electronic states, 2 runs (64 to 86 atoms): 124 to 184 s each on 16 vCPUs (AMD EPYC).", "rev-vdW-DF2 force constants of an adsorbate by finite differences in the DFT code, 4 runs (86 atoms): 1,270 to 2,329 s each on 16 vCPUs (Intel Xeon)."]}